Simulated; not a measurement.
{"formula": "H5As3O10", "space_group": "P-1", "property": "Bader charges", "method": {"name": "r²SCAN+rVV10, with Bader's analysis of the density", "program": "our DFT code", "known_error": "In our tests on over 100 crystals, our DFT code's and VASP's mean charges of an element differed by 0.01 e in the median, and by about 0.3 e at most, in perchlorates, where our DFT code's match a calculation with all the electrons."}, "notes": ["Sites are numbered by element in the order of the structure's list, and are given only where an element's atoms differ by 0.05 e or more.", "A Bader charge is not an oxidation state: in a salt it's usually smaller, and in an alloy it also counts how the atoms share the space.", "Our own script averages the atoms' charges, and gives any maximum of the density on a bond between two like atoms of a non-metal or metalloid to those atoms.", "The remaining notes are on the crystal's structure and ground state.", "The gap in r²SCAN+rVV10 is typically 20 to 30% too narrow, by our tests."], "values": {"mean_charges_e": {"H": 0.66, "As": 2.89, "O": -1.2}, "charges_of_unlike_sites_e": {"As1": 2.95, "As2": 2.87, "O1": -1.22, "O2": -1.17, "O3": -1.21, "O4": -1.19, "O5": -1.19}, "mean_basin_volumes_Å3": {"H": 1.5, "As": 6.8, "O": 15.0}}, "structure": {"cell": {"a": 4.666, "b": 5.645, "c": 7.128, "alpha": 100.49, "beta": 98.02, "gamma": 100.67}, "sites": [["H", "1a", 0, 0, 0], ["H", "2i", 0.2205, 0.6654, 0.8937], ["H", "2i", 0.439, 0.301, 0.3294], ["As", "1f", 0.5, 0, 0.5], ["As", "2i", 0.1079, 0.2591, 0.7727], ["O", "2i", 0.0004, 0.794, 0.021], ["O", "2i", 0.1817, 0.7349, 0.3979], ["O", "2i", 0.3228, 0.5515, 0.8169], ["O", "2i", 0.3097, 0.1987, 0.3945], ["O", "2i", 0.334, 0.0633, 0.7229]], "relaxed_in": "r²SCAN+rVV10", "starting_structure": "a measured one from the Crystallography Open Database"}, "ground_state": {"method": "r²SCAN+rVV10", "program": "our DFT code", "energy_above_hull_meV_per_atom": 0, "magnetic_order": "none"}, "run_times": {"this_property": ["Our DFT code, r²SCAN+rVV10 single point with Bader charges (18 atoms, 240 k-points): 13 s on 16 vCPUs (AMD EPYC)."]}}